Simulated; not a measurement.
{"series": "Ti(CH3CH(CH2)CH3)(N(CH3)2)2Cl* → Ti(N(CH3)2)2Cl* + CH3CH(CH2)CH3* (CH3CH(CH2)CH3 is isobutyl, C4H9), on the clean faces of conductors", "what_changes": "the face", "about": "These values are gathered from the members' own records, and the series may have further members that aren't given here. A pair of members is compared in the methods that have both. The methods disagree on it if two put it in opposite orders, each by more than any stated margin, and it's otherwise too close to tell if one is within that margin. Signs are counted likewise. A percentage is null where the mean size is within the margin. Agreement between methods doesn't show that they're right.", "quantities": [{"quantity": "the reaction's energy, in eV", "methods_and_checks": ["Plane-wave PAW DFT. rev-vdW-DF2 made the structures and vibrations, from starts that learned potentials proposed, and r²SCAN+rVV10, optB88-vdW and RPBE are single points on those structures. optB88-vdW is close kin to rev-vdW-DF2, so their agreement shows little, and RPBE has no dispersion, so it binds large fragments too weakly. A star marks what is adsorbed. Each fragment is alone in its cell on a clean face, where a film that grows is crowded and rough. Energies are electronic, with no zero-point energy unless they say so. Against 9 binding energies of H, O and small molecules on Ru, Rh and Ir, derived from measurements, the mean absolute error was 0.33 eV (29% of the mean size) in rev-vdW-DF2, 0.49 (43%) in r²SCAN+rVV10, 0.33 (29%) in optB88-vdW and 0.29 (25%) in RPBE. In rev-vdW-DF2, all of them were too strong. RPBE's error is mostly that of NH₃ and two alkanes, which it binds too weakly or not at all. In rev-vdW-DF2, 7 differences between them of over 0.2 eV (0.61 on average) were 25% off, and 100% had the right sign. So rev-vdW-DF2 missed our pass mark (0.2 eV and 25%, with differences under 50% off and 85% right in sign). Trends between faces are barely tested. No measured case had a halogen, a precursor or a large ligand, or was on Mo or a compound. In all 26 whole reactions that were checked against tabulated enthalpies (of metal halides, carbonyls and RuO₄), all four methods put the way from the gaseous precursor to the film too far uphill, by a mean 1.6 to 1.9 eV a molecule (47% to 57% of the mean size). Their spread doesn't show this error, and how it's shared among the steps is unknown."], "members": [{"member": "Al₃Ti(110)", "rev-vdW-DF2": -0.4, "r²SCAN+rVV10": -0.35, "optB88-vdW": -0.44, "RPBE": -0.95}, {"member": "γ-TiAl(110)", "rev-vdW-DF2": -0.27, "r²SCAN+rVV10": -0.21, "optB88-vdW": -0.31, "RPBE": -0.81}], "agreement": {"margin": 0.05, "all methods but RPBE": {"on_each_member's_sign": {"agree": 2, "disagree": 0}, "on_each_pair's_order": {"agree": 1, "disagree": 0}}, "all methods": {"on_each_member's_sign": {"agree": 2, "disagree": 0}, "on_each_pair's_order": {"agree": 1, "disagree": 0}}, "r²SCAN+rVV10 against rev-vdW-DF2": {"on_each_member's_sign": {"agree": 2, "disagree": 0}, "on_each_pair's_order": {"agree": 1, "disagree": 0}, "mean_difference": 0.055, "mean_absolute_difference_as_percent_of_the_mean_size": 16.4, "mean_absolute_difference_in_changes_between_members_as_percent_of_their_mean_size": 7.7}, "optB88-vdW against rev-vdW-DF2": {"on_each_member's_sign": {"agree": 2, "disagree": 0}, "on_each_pair's_order": {"agree": 1, "disagree": 0}, "mean_difference": -0.04, "mean_absolute_difference_as_percent_of_the_mean_size": 11.9, "mean_absolute_difference_in_changes_between_members_as_percent_of_their_mean_size": 0.0}, "RPBE against rev-vdW-DF2": {"on_each_member's_sign": {"agree": 2, "disagree": 0}, "on_each_pair's_order": {"agree": 1, "disagree": 0}, "mean_difference": -0.545, "mean_absolute_difference_as_percent_of_the_mean_size": 162.7, "mean_absolute_difference_in_changes_between_members_as_percent_of_their_mean_size": 7.7}}}, {"quantity": "the barrier, as the rise from the reactants to the highest of them, the top and the products, in eV", "methods_and_checks": ["Plane-wave PAW DFT. rev-vdW-DF2 made the structures and vibrations, from starts that learned potentials proposed, and r²SCAN+rVV10, optB88-vdW and RPBE are single points on those structures. optB88-vdW is close kin to rev-vdW-DF2, so their agreement shows little, and RPBE has no dispersion, so it binds large fragments too weakly. A star marks what is adsorbed. Each fragment is alone in its cell on a clean face, where a film that grows is crowded and rough. Energies are electronic, with no zero-point energy unless they say so. Against 15 barriers of small molecules on Ru, Rh, Ir and NiAl, derived from measurements (three are those of functionals that match molecular beams, one of them RPBE), the mean absolute error was 0.41 eV (46% of the mean size) in rev-vdW-DF2, 0.50 (55%) in r²SCAN+rVV10, 0.35 (39%) in optB88-vdW and 0.16 (18%) in RPBE. On average rev-vdW-DF2 put the 7 from the gas 0.56 eV (77%) too low, the 5 splittings on the surface 0.29 eV (31%) too low and the 3 recombinations 0.28 eV (22%) too high. In rev-vdW-DF2, 29 differences between them of over 0.2 eV (0.87 on average) were 58% off, and 86% had the right sign. So rev-vdW-DF2 missed our pass mark (0.2 eV and 25%, with differences under 50% off and 85% right in sign). RPBE met it. Trends between faces are barely tested. No measured case had a halogen, a precursor or a large ligand, or was on Mo or a silicide. In all 26 whole reactions that were checked against tabulated enthalpies (of metal halides, carbonyls and RuO₄), all four methods put the way from the gaseous precursor to the film too far uphill, by a mean 1.6 to 1.9 eV a molecule (47% to 57% of the mean size). Their spread doesn't show this error, and how it's shared among the steps is unknown."], "members": [{"member": "Al₃Ti(110)", "rev-vdW-DF2": 0.55, "r²SCAN+rVV10": 0.58, "optB88-vdW": 0.53, "RPBE": 0.32}, {"member": "γ-TiAl(110)", "note": "The top has a moment, but r²SCAN+rVV10 would make the whole slab a magnet. So that method ran without spin, and its energy includes rev-vdW-DF2's change with spin, of -0.00 eV. The top has a moment in RPBE that differs from rev-vdW-DF2's by over 2 μB, so that energy may include the slab's own magnetism. The top had the program's warning on its electronic state: unconfirmed state.", "rev-vdW-DF2": 0.48, "r²SCAN+rVV10": 0.57, "optB88-vdW": 0.48, "RPBE": 0.31}], "agreement": {"margin": 0.05, "all methods but RPBE": {"on_each_member's_sign": {"agree": 2, "disagree": 0}, "on_each_pair's_order": {"agree": 0, "disagree": 0, "too_close_to_tell": 1}}, "all methods": {"on_each_member's_sign": {"agree": 2, "disagree": 0}, "on_each_pair's_order": {"agree": 0, "disagree": 0, "too_close_to_tell": 1}}, "r²SCAN+rVV10 against rev-vdW-DF2": {"on_each_member's_sign": {"agree": 2, "disagree": 0}, "on_each_pair's_order": {"agree": 0, "disagree": 0, "too_close_to_tell": 1}, "mean_difference": 0.06, "mean_absolute_difference_as_percent_of_the_mean_size": 11.7, "mean_absolute_difference_in_changes_between_members_as_percent_of_their_mean_size": 85.7}, "optB88-vdW against rev-vdW-DF2": {"on_each_member's_sign": {"agree": 2, "disagree": 0}, "on_each_pair's_order": {"agree": 0, "disagree": 0, "too_close_to_tell": 1}, "mean_difference": -0.01, "mean_absolute_difference_as_percent_of_the_mean_size": 1.9, "mean_absolute_difference_in_changes_between_members_as_percent_of_their_mean_size": 28.6}, "RPBE against rev-vdW-DF2": {"on_each_member's_sign": {"agree": 2, "disagree": 0}, "on_each_pair's_order": {"agree": 0, "disagree": 0, "too_close_to_tell": 1}, "mean_difference": -0.2, "mean_absolute_difference_as_percent_of_the_mean_size": 38.8, "mean_absolute_difference_in_changes_between_members_as_percent_of_their_mean_size": 85.7}}}]}